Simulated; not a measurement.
{"material": "Ni(001) on Pb-ended PbTiO₃(100) (tetragonal perovskite structure)", "family": "metal films on oxides and halides", "design": {"metal": "Ni(001)", "substrate": "PbTiO3(100):Pb"}, "interface": "Ni(001) on Pb-ended PbTiO₃(100) (tetragonal perovskite structure)", "metal_structure": "fcc", "model": "A clean film on a clean face, at 0 K. It is strained to a common cell with at least six of its atoms to a layer, and never to a smaller one or a multiple of that, even where the two lattices match, so it usually meets the face at many different sites. The work of adhesion is the work to part them, or twice the metal's surface energy if that is less. The contact angle follows from it by the Young–Dupré equation.", "method": "r²SCAN+rVV10 with PAW at 450 eV, in the DFT code. The learned potential PET-MAD searched for the face's reconstruction and the film's placing, and DFT relaxed the lowest that it found, with the ceramic's lower half held and the film's outer layers rigid. There is no dipole correction. Each material's crystal and surface energy, and an insulator's band edges, were calculated once beforehand, and aren't among this design's timed runs.", "check_against_measurements": {"summary": "The work of adhesion was compared with published wetting, mostly read at second hand (Harding 1970, Ogino 1973, Li 1992, Gladkikh 2015, and others). Nearly all is of liquid drops, whose works were divided by 0.78, the median ratio of the liquids' measured tensions to the calculated surface energies. On 46 pairs, changes were 0.73 J/m² off, against 0.84 for predicting none, but changes of substrate alone were no better than predicting none, and Fe, Co and Ni on silica came out about 1 J/m² too low. So the least change is supported only for a change of metal. A single contact angle, fitted to all pairs, does better, at 0.60. Pairs that reacted in the laboratory were left out, though some are allowed here, such as Ti on MgO. The angle was not scored, and the height and the barrier are unchecked. Three pairs that were found later, on Y₂O₃ and BaTiO₃, were missed by 0.4 to 0.6 J/m², and leave those figures nearly as they are. Only 16 of the listed crystals were compared, so the rest are unchecked, as are films of Sb, Bi and compounds.", "properties": {"work of adhesion": {"bar": "missed, with an error in a change of 0.73 J/m² where at most 0.45 was allowed, and 73% of signs right where 80% were needed", "least_change_taken_as_resolved": "0.8 J/m²"}}, "failed": {"a work of adhesion's change between two substrates": "an error in a change of 0.68 J/m², against a bar of 0.45 and 0.60 for predicting no change"}}, "warnings": ["This face's ending names its highest atoms, or an ionic crystal's highest cation, which needn't make up its whole outer plane.", "The pair was screened for reactions by a potential with no spin, which can miss this metal's.", "There is no Hubbard U, and no spin unless the metal is a magnet, so electrons that pass to the oxide's cations are poorly described.", "There is no spin–orbit coupling, which weakens the bonds of metallic bismuth, and lowers the conduction edge of a compound of lead or bismuth."], "work_of_adhesion_J_per_m2": 1.26, "work_to_part_J_per_m2": 1.26, "work_to_part_before_sides_relax_J_per_m2": 1.78, "work_to_part_by_PET_MAD_J_per_m2": 0.92, "given_back_as_sides_relax_J_per_m2": {"film": 0.26, "ceramic": 0.26}, "contact_angle_degrees": 125, "metal_surface_energy_J_per_m2": 2.91, "ceramic_surface_energy_mean_of_both_faces_J_per_m2": 1.07, "first_layer_above_highest_ceramic_atom_angstrom": 2.12, "first_layer_to_nearest_ceramic_atom": {"Ni–Ti": {"least_angstrom": 3.81, "mean_angstrom": 4.34, "film_atoms": 13, "film_atoms_near_the_least": 5, "near_means_within_angstrom": 0.35}, "Ni–O": {"least_angstrom": 1.95, "mean_angstrom": 2.7, "film_atoms": 13, "film_atoms_near_the_least": 5, "near_means_within_angstrom": 0.35}, "Ni–Pb": {"least_angstrom": 2.58, "mean_angstrom": 2.84, "film_atoms": 13, "film_atoms_near_the_least": 9, "near_means_within_angstrom": 0.35}}, "in_the_top_angstrom_of_a_cell_of_the_bare_face": "1 Pb and 1 O", "area_angstrom2": 81.7, "film_principal_strains": [0.0512, -0.0055], "angle_as_laid_between_film_shortest_in_plane_bond_and_face_shortest_repeat_degrees": 22.2, "k_mesh": [5, 2, 1], "electron_barrier_with_HSE06_edges_eV": 1.28, "ceramic_HSE06_gap_on_its_mesh_eV": 2.93, "barrier_range_over_the_middle_atoms_eV": 0.25, "barrier_definition": "The bulk's HSE06 conduction edge, lined up on the electrostatic potential at the slab's middle atoms, less the slab's r²SCAN+rVV10 Fermi level. The range is the span of those atoms' line-ups. That span is between single sites of a thin, relaxed slab, and isn't the mean's error. In 173 test designs the innermost atoms alone moved the mean by at most about 0.25 eV.", "bulk_HSE06_and_r2SCAN_edges_seconds_on_16_CPUs": 9, "crystals": ["PbTiO₃ is indexed in P4mm, with a = 3.874 Å, c = 4.215 Å, as DFT relaxed it. It started from the Crystallography Open Database's entry 2107521, which PET-MAD relaxed first."], "structure_relaxed_by_PET_MAD": {"cell_angstrom": [[3.874, 4.215, 0.0], [-11.623, 8.43, 0.0], [0.0, 0.0, 27.949]], "elements": ["Ti", "Ti", "Ti", "Ti", "Ti", "O", "O", "O", "O", "O", "O", "O", "O", "O", "O", "Pb", "Pb", "Pb", "Pb", "Pb", "O", "O", "O", "O", "O", "Ti", "Ti", "Ti", "Ti", "Ti", "O", "O", "O", "O", "O", "O", "O", "O", "O", "O", "Pb", "Pb", "Pb", "Pb", "Pb", "O", "O", "O", "O", "O", "Ti", "Ti", "Ti", "Ti", "Ti", "O", "O", "O", "O", "O", "O", "O", "O", "O", "O", "Pb", "Pb", "Pb", "Pb", "Pb", "O", "O", "O", "O", "O", "Ni", "Ni", "Ni", "Ni", "Ni", "Ni", "Ni", "Ni", "Ni", "Ni", "Ni", "Ni", "Ni", "Ni", "Ni", "Ni", "Ni", "Ni", "Ni", "Ni", "Ni", "Ni", "Ni", "Ni", "Ni", "Ni", "Ni", "Ni", "Ni", "Ni", "Ni", "Ni", "Ni", "Ni", "Ni", "Ni", "Ni", "Ni", "Ni", "Ni", "Ni", "Ni", "Ni", "Ni", "Ni", "Ni", "Ni", "Ni", "Ni", "Ni", "Ni", "Ni"], "positions_angstrom": [[-5.812, 10.372, 5.698], [-1.937, 6.157, 5.698], [-5.812, 6.157, 5.698], [-9.686, 10.372, 5.698], [-1.937, 1.942, 5.698], [-9.686, 7.908, 5.649], [-1.938, 7.908, 5.649], [-5.812, 7.908, 5.649], [1.937, 3.693, 5.649], [-1.938, 3.693, 5.649], [-7.749, 10.052, 5.5], [-3.875, 5.837, 5.5], [-7.749, 5.837, 5.5], [-0.0, 1.622, 5.5], [-0.0, 5.837, 5.5], [-7.749, 8.373, 7.38], [-3.874, 4.158, 7.38], [-3.874, 8.373, 7.38], [-7.749, 12.588, 7.38], [0.0, 4.158, 7.38], [-5.812, 10.064, 7.504], [-1.938, 5.849, 7.504], [-5.812, 5.849, 7.504], [-9.686, 10.064, 7.504], [-1.938, 1.634, 7.504], [-5.812, 10.396, 9.474], [-1.937, 6.181, 9.474], [-5.812, 6.181, 9.474], [-9.686, 10.396, 9.474], [-1.937, 1.966, 9.474], [-9.686, 7.945, 9.474], [-1.937, 7.945, 9.474], [-5.812, 7.945, 9.474], [1.937, 3.73, 9.474], [-1.937, 3.73, 9.474], [-7.749, 10.036, 9.474], [-3.874, 5.821, 9.474], [-7.749, 5.821, 9.474], [0.0, 1.606, 9.474], [0.0, 5.821, 9.474], [-7.777, 8.425, 11.331], [-3.893, 4.225, 11.346], [-3.863, 8.442, 11.356], [-0.002, 0.056, 11.379], [0.041, 4.278, 11.374], [-5.826, 10.026, 11.402], [-1.9, 5.869, 11.387], [-5.838, 5.787, 11.378], [-9.689, 10.042, 11.407], [-1.922, 1.607, 11.388], [-5.867, 10.192, 13.414], [-1.953, 6.124, 13.362], [-5.814, 6.176, 13.396], [-9.682, 10.43, 13.422], [-1.891, 2.079, 13.422], [-9.839, 7.777, 13.516], [-1.953, 7.928, 13.42], [-5.815, 7.951, 13.231], [2.027, 3.778, 13.462], [-1.883, 3.845, 13.212], [-7.813, 9.884, 13.345], [-3.876, 5.815, 13.276], [-7.763, 5.825, 13.418], [0.032, 1.636, 13.336], [0.052, 5.901, 13.403], [-7.872, 8.194, 15.112], [-3.908, 4.094, 15.116], [-3.896, 8.289, 15.206], [0.05, -0.037, 15.142], [0.009, 4.301, 15.272], [-5.935, 9.696, 15.32], [-2.004, 5.694, 15.278], [-5.676, 6.096, 15.286], [-9.681, 10.041, 15.303], [-1.794, 2.101, 15.309], [-12.315, 16.933, 17.562], [-13.244, 19.138, 17.136], [-8.107, 13.378, 17.561], [-9.238, 15.412, 17.086], [-9.884, 18.018, 17.175], [-14.619, 16.02, 17.526], [-3.89, 9.863, 17.5], [-4.875, 12.072, 17.51], [-5.731, 14.382, 17.188], [-10.404, 12.452, 17.514], [-11.461, 14.665, 17.47], [-2.268, 13.259, 17.171], [-7.211, 11.162, 17.45], [-13.038, 15.289, 19.095], [-13.917, 17.654, 19.098], [-8.861, 11.712, 19.078], [-9.764, 14.068, 19.094], [-10.575, 16.34, 18.999], [-11.539, 18.589, 19.027], [-4.734, 8.178, 19.002], [-5.583, 10.464, 19.082], [-6.439, 12.787, 19.082], [-7.372, 15.036, 19.017], [-8.335, 17.22, 18.976], [-3.104, 11.518, 18.988], [-4.064, 13.719, 19.001], [-12.279, 16.961, 20.716], [-13.173, 19.231, 20.716], [-8.107, 13.395, 20.716], [-9.001, 15.664, 20.716], [-9.895, 17.934, 20.716], [-14.663, 15.989, 20.716], [-3.934, 9.828, 20.716], [-4.828, 12.098, 20.716], [-5.723, 14.368, 20.716], [-10.491, 12.422, 20.716], [-11.385, 14.692, 20.716], [-2.444, 13.071, 20.716], [-7.213, 11.125, 20.716], [-13.024, 15.34, 22.449], [-13.918, 17.61, 22.449], [-8.852, 11.774, 22.449], [-9.746, 14.043, 22.449], [-10.64, 16.313, 22.449], [-11.534, 18.582, 22.449], [-4.68, 8.207, 22.449], [-5.574, 10.477, 22.449], [-6.468, 12.746, 22.449], [-7.362, 15.016, 22.449], [-8.256, 17.286, 22.449], [-3.189, 11.449, 22.449], [-4.084, 13.719, 22.449]]}, "structure_relaxed_by_DFT": {"cell_angstrom": [[3.874, 4.215, 0.0], [-11.623, 8.43, 0.0], [0.0, 0.0, 27.949]], "elements": ["Ti", "Ti", "Ti", "Ti", "Ti", "O", "O", "O", "O", "O", "O", "O", "O", "O", "O", "Pb", "Pb", "Pb", "Pb", "Pb", "O", "O", "O", "O", "O", "Ti", "Ti", "Ti", "Ti", "Ti", "O", "O", "O", "O", "O", "O", "O", "O", "O", "O", "Pb", "Pb", "Pb", "Pb", "Pb", "O", "O", "O", "O", "O", "Ti", "Ti", "Ti", "Ti", "Ti", "O", "O", "O", "O", "O", "O", "O", "O", "O", "O", "Pb", "Pb", "Pb", "Pb", "Pb", "O", "O", "O", "O", "O", "Ni", "Ni", "Ni", "Ni", "Ni", "Ni", "Ni", "Ni", "Ni", "Ni", "Ni", "Ni", "Ni", "Ni", "Ni", "Ni", "Ni", "Ni", "Ni", "Ni", "Ni", "Ni", "Ni", "Ni", "Ni", "Ni", "Ni", "Ni", "Ni", "Ni", "Ni", "Ni", "Ni", "Ni", "Ni", "Ni", "Ni", "Ni", "Ni", "Ni", "Ni", "Ni", "Ni", "Ni", "Ni", "Ni", "Ni", "Ni", "Ni", "Ni", "Ni", "Ni"], "positions_angstrom": [[-5.812, 10.372, 5.698], [-1.937, 6.157, 5.698], [-5.812, 6.157, 5.698], [-9.686, 10.372, 5.698], [-1.937, 1.942, 5.698], [-9.686, 7.908, 5.649], [-1.938, 7.908, 5.649], [-5.812, 7.908, 5.649], [1.937, 3.693, 5.649], [-1.938, 3.693, 5.649], [-7.749, 10.052, 5.5], [-3.875, 5.837, 5.5], [-7.749, 5.837, 5.5], [-0.0, 1.622, 5.5], [-0.0, 5.837, 5.5], [-7.749, 8.373, 7.38], [-3.874, 4.158, 7.38], [-3.874, 8.373, 7.38], [-7.749, 12.588, 7.38], [0.0, 4.158, 7.38], [-5.812, 10.064, 7.504], [-1.938, 5.849, 7.504], [-5.812, 5.849, 7.504], [-9.686, 10.064, 7.504], [-1.938, 1.634, 7.504], [-5.812, 10.396, 9.474], [-1.937, 6.181, 9.474], [-5.812, 6.181, 9.474], [-9.686, 10.396, 9.474], [-1.937, 1.966, 9.474], [-9.686, 7.945, 9.474], [-1.937, 7.945, 9.474], [-5.812, 7.945, 9.474], [1.937, 3.73, 9.474], [-1.937, 3.73, 9.474], [-7.749, 10.036, 9.474], [-3.874, 5.821, 9.474], [-7.749, 5.821, 9.474], [0.0, 1.606, 9.474], [0.0, 5.821, 9.474], [-7.774, 8.41, 11.311], [-3.897, 4.216, 11.334], [-3.865, 8.43, 11.345], [-0.002, 0.048, 11.367], [0.038, 4.266, 11.351], [-5.822, 10.034, 11.395], [-1.892, 5.887, 11.379], [-5.839, 5.793, 11.371], [-9.686, 10.045, 11.396], [-1.92, 1.621, 11.38], [-5.88, 10.187, 13.379], [-1.957, 6.13, 13.332], [-5.818, 6.175, 13.374], [-9.676, 10.447, 13.38], [-1.891, 2.103, 13.381], [-9.85, 7.776, 13.497], [-1.958, 7.936, 13.407], [-5.818, 7.955, 13.189], [2.029, 3.798, 13.423], [-1.874, 3.864, 13.149], [-7.811, 9.899, 13.307], [-3.873, 5.827, 13.242], [-7.768, 5.83, 13.401], [0.032, 1.655, 13.29], [0.057, 5.933, 13.379], [-7.892, 8.198, 15.08], [-3.899, 4.109, 15.097], [-3.934, 8.298, 15.17], [0.057, 0.025, 15.114], [0.012, 4.309, 15.211], [-5.937, 9.654, 15.286], [-1.986, 5.635, 15.236], [-5.661, 6.126, 15.25], [-9.686, 10.036, 15.247], [-1.757, 2.18, 15.265], [-12.305, 16.91, 17.583], [-13.243, 19.119, 17.16], [-8.132, 13.35, 17.58], [-9.212, 15.416, 17.129], [-9.892, 18.01, 17.21], [-14.646, 16.026, 17.537], [-3.913, 9.845, 17.561], [-4.838, 12.067, 17.542], [-5.737, 14.372, 17.201], [-10.478, 12.439, 17.544], [-11.452, 14.656, 17.544], [-2.316, 13.212, 17.22], [-7.205, 11.168, 17.486], [-13.063, 15.29, 19.126], [-13.912, 17.633, 19.123], [-8.883, 11.708, 19.107], [-9.761, 14.048, 19.125], [-10.585, 16.324, 19.054], [-11.542, 18.579, 19.06], [-4.734, 8.172, 19.055], [-5.598, 10.459, 19.114], [-6.439, 12.77, 19.106], [-7.385, 15.008, 19.059], [-8.344, 17.222, 19.038], [-3.109, 11.496, 19.043], [-4.069, 13.722, 19.046], [-12.287, 16.952, 20.792], [-13.181, 19.221, 20.792], [-8.115, 13.385, 20.792], [-9.009, 15.655, 20.792], [-9.903, 17.924, 20.792], [-14.672, 15.979, 20.792], [-3.942, 9.818, 20.792], [-4.837, 12.088, 20.792], [-5.731, 14.358, 20.792], [-10.499, 12.412, 20.792], [-11.393, 14.682, 20.792], [-2.452, 13.061, 20.792], [-7.221, 11.115, 20.792], [-13.032, 15.33, 22.525], [-13.926, 17.6, 22.525], [-8.86, 11.764, 22.525], [-9.754, 14.033, 22.525], [-10.648, 16.303, 22.525], [-11.542, 18.573, 22.525], [-4.688, 8.197, 22.525], [-5.582, 10.467, 22.525], [-6.476, 12.736, 22.525], [-7.37, 15.006, 22.525], [-8.264, 17.276, 22.525], [-3.198, 11.44, 22.525], [-4.092, 13.709, 22.525]]}, "run_times": ["search of a film's placings with PET-MAD (127 atoms): 134 s on 16 vCPUs (AMD EPYC).", "r²SCAN+rVV10 relaxation of a slab (127 atoms): 654 s on 60 vCPUs (AMD EPYC).", "r²SCAN+rVV10 relaxation of a slab, 4 runs (52 to 75 atoms): 52 to 1,829 s each on 16 vCPUs (AMD EPYC).", "r²SCAN+rVV10 levels of a slab (127 atoms): 292 s on 60 vCPUs (AMD EPYC)."]}